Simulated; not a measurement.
{"formula": "La3Mo4O16F", "space_group": "P-1", "property": "point defect", "of": {"defect": "Dy on La's site", "site": ["La", "2i", 0.2162, 0.7206, 0.3774]}, "method": {"name": "DD-RSH-CAM supercell at one k-point, with the atoms held where r²SCAN left them after a search in PBEsol, and corrected for its size, with the 4f electrons of Dy held in the core, as many as Dy³⁺ has", "program": "VASP 6.6.1, with our DFT code for the band gap and the permittivities, and pydefect 0.10.1 for the correction", "known_error": "This sort of defect wasn't checked systematically, but donors' levels deeper than 0.1 eV were 0.4 eV from measured ones on average, and anion vacancies' 0.2 eV; any level at which the 4f shell of Dy gains or loses an electron is missing, and so is any charge that needs one."}, "notes": ["VASP then ran DD-RSH-CAM on three of the defect's structures and on the perfect cell, with the atoms held. Those are the states that were stable in r²SCAN or might become so, and the hybrid hasn't tested any other charge. The valence-band top is the perfect cell's highest level, moved by r²SCAN's step from its k-point to the true top, and the gap of 6.8 eV is DD-RSH-CAM's by our DFT code. DD-RSH-CAM's share of exact exchange falls from 100% at short range to 27% at long range, which is the inverse of the crystal's electronic permittivity, and is half way between at 0.4 Å. Where a band edge is made of d levels whose shell isn't full, DD-RSH-CAM's gap can be far too wide: by 1 to 3 eV in the monoxides from MnO to NiO (Liu et al., 2020, J. Phys.: Condens. Matter 32, 015502). In our tests it is 0.7 eV too wide in TiO₂, whose shell is empty, and in LiCoO₂, whose cobalt has no moment, it is 6.5 eV where HSE06 gives 4.2.", "An electron that might trap itself beside it wasn't sought. Only the nearest neighbours are listed, so longer bonds may be left out.", "The remaining notes are on the crystal's structure and ground state.", "In a wide-gap oxide of Ti, V, Nb, Ta, Mo or W, the gap in r²SCAN is typically 0 to 15% below the measured edge of absorption, by our tests."], "caution": "Some of these results are doubtful; see the notes after them.", "values": {"host_band_gap_eV": 6.76, "stable_charges": null, "transition_levels": [{"charges": "+1/0", "above_valence_band_eV": null, "below_conduction_band_eV": null}]}, "structure": {"cell": {"a": 7.255, "b": 7.461, "c": 14.74, "alpha": 102.36, "beta": 101.33, "gamma": 100.24}, "sites": [["La", "2i", 0.1085, 0.1643, 0.2389], ["La", "2i", 0.2162, 0.7206, 0.3774], ["La", "2i", 0.2797, 0.6555, 0.1052], ["Mo", "2i", 0.1603, 0.4255, 0.8309], ["Mo", "2i", 0.2286, 0.2598, 0.4883], ["Mo", "2i", 0.3089, 0.0918, 0.015], ["Mo", "2i", 0.4003, 0.9246, 0.6715], ["O", "2i", 0.0291, 0.7859, 0.2139], ["O", "2i", 0.0697, 0.2275, 0.5616], ["O", "2i", 0.0915, 0.5448, 0.9321], ["O", "2i", 0.1249, 0.543, 0.7412], ["O", "2i", 0.1429, 0.9613, 0.9081], ["O", "2i", 0.164, 0.4168, 0.4186], ["O", "2i", 0.191, 0.9176, 0.7151], ["O", "2i", 0.2086, 0.0572, 0.3921], ["O", "2i", 0.24, 0.3051, 0.0436], ["O", "2i", 0.2631, 0.9957, 0.1141], ["O", "2i", 0.3346, 0.8928, 0.5466], ["O", "2i", 0.3951, 0.388, 0.8611], ["O", "2i", 0.4349, 0.8498, 0.2765], ["O", "2i", 0.4505, 0.8272, 0.0001], ["O", "2i", 0.4635, 0.3375, 0.5595], ["O", "2i", 0.4752, 0.2444, 0.3], ["F", "2i", 0.2317, 0.4854, 0.2309]], "relaxed_in": "r²SCAN", "starting_structure": "a calculated one from the Materials Project"}, "ground_state": {"method": "r²SCAN", "program": "our DFT code", "energy_above_hull_meV_per_atom": 8, "magnetic_order": "none"}, "notes_on_the_results": {"notes": ["Charges from +2 to −2 were calculated, in a supercell of 96 atoms whose images lie 9.4 Å apart. There, at one mean-value k-point, away from Γ, VASP relaxed 17 defect structures with PBEsol, and then, with r²SCAN, the best at each charge that the defect held. A relaxation stops, often at its first step in the second functional, once it is predicted to gain under 4 meV more in the first or 8 meV in the second, and that gain is counted. One that runs out of steps may have up to 50 meV left. The size correction (after Kumagai and Oba) uses a static permittivity of 11.8 to 14.1 by axis. Of three sites it is on the one that is lowest at a charge of 0, by 0.22 and 0.25 eV in PBEsol. Its other charges were started only there, and on another site its levels may differ.", "The study in r²SCAN has these doubts. A hole traps itself beside it by 0.78 eV, and in the perfect crystal by 1.06 eV, so the defect hardly binds it, and the energy and levels at a charge of +1 aren't counted. The hybrid ran only on its structures, so a level beside a charge of +1 isn't settled here either.", "As the Fermi level rises through the gap, the defect's charge seems to go from +1 to 0. (+1/0) isn't settled, and came out 1.62 eV above the valence-band top and 5.14 eV below the conduction-band bottom. No negative state was found to be stable in the gap.", "Counting from the valence-band top, the study from r²SCAN's energies, in HSE06's gap of 5.1 eV, has (+1/0) at 0.78 eV. That puts (+1/0) 4.31 eV below HSE06's conduction-band bottom. That study's energy at a charge of +1 isn't plain r²SCAN's, whose self-interaction tends to spread a carrier. The trapped hole's energy is taken from its orbital, as calculated in the same structure without that carrier. Not all of that study's levels are settled.", "At a charge of 0, it has 7 O at 2.32 to 2.59 Å and 1 F at 2.37 Å, where La had 8 O at 2.45 to 2.85 Å and 1 F at 2.51 Å (of which 1 O is now 3.20 Å away). At a charge of +1, with one unpaired electron and 72% of the atoms' spin on two O, it has 1 F at 2.31 Å and 8 O at 2.32 to 2.91 Å, where La had 8 O at 2.45 to 2.85 Å and 1 F at 2.51 Å.", "At a charge of +1, DD-RSH-CAM leaves a force of 2.1 eV/Å, net of any in the perfect cell, on an atom, so that state might gain up to some tenths of an eV by relaxing. With self-interaction taken out, the study in r²SCAN traps a hole 0.78 eV from the valence-band top, at a charge of +1. Methods can differ by half an eV or more on such a carrier, even on one structure.", "At a charge of +2 at least one starting structure didn't settle, or rearranged the whole cell, and is left out. The 4f electrons of Dy are held in the core, so any band edge, level or trapping that they would bring is left out."]}, "run_times": {"this_property": ["Our DFT code, r²SCAN DFPT permittivity and Born charges with their ground state (48 atoms, 18 k-points, further k-points of its own for the field's response): 61 s on 16 vCPUs (AMD EPYC).", "Our DFT code, RPA@r²SCAN dielectric matrix at one q-point with its ground state (48 atoms, 2 k-points, 3,103 empty bands, 100 eV screening cutoff): 6.6 min on 16 vCPUs (AMD EPYC).", "Our DFT code, DD-RSH-CAM single point (48 atoms, 8 k-points): 4.2 min on 32 vCPUs (AMD EPYC).", "Our DFT code, DD-RSH-CAM's screened stand-in single point with band energies (48 atoms, 8 k-points, bands at 5 k-points): 8.0 min on 32 vCPUs (AMD EPYC).", "Our DFT code, r²SCAN single point (48 atoms, 18 k-points): 17 s on 16 vCPUs (AMD EPYC).", "Our DFT code, HSE06 single point with band energies (48 atoms, 8 k-points, bands at 5 k-points): 8.1 min on 32 vCPUs (AMD EPYC).", "Our DFT code, r²SCAN single point with band energies (48 atoms, 32 k-points, bands at 4 k-points): 11 s on 16 vCPUs (AMD EPYC).", "Our DFT code, r²SCAN DFPT Γ-point phonons, permittivity and Born charges with their ground state (48 atoms, 18 k-points, further k-points of its own for the field's response): 5.0 min on 16 vCPUs (AMD EPYC).", "pydefect, finite-size charge corrections, 25 runs: 2 to 9 s each on 4 vCPUs, summing to 92 s.", "Its runs, timed or not, include those on the perfect crystal, and the semilocal search for the defect's structures."]}}